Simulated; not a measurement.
{"material": "amorphous SiO₂/largely crystalline HfO₂ with an oxide layer of 75% Al and 25% Po", "family": "dipole layers between amorphous silica and largely crystalline hafnia", "design": {"dopant": "Po", "codopant": "Al", "share": 75}, "added_cations_1e14_per_cm2": {"Al": 5.44, "Po": 1.81}, "method": "Learned potentials made this structure. NEP89 quenched the two films, and PET-MAD relaxed them, and then, with every mass set to 25 u, melted the middle of the stack at 5000 K, held it at 3200 K for 4.5 ps, cooled it to 1400 K in 9 ps and then to 100 K, and relaxed it. r²SCAN at 500 eV (PAW, Γ point, dipole correction) then relaxed it for up to 12 steps, towards 0.12 eV/Å. Atoms tagged 0 stayed where the potentials put them, and those tagged 2 moved as one body. The undoped stacks' and crystalline oxides' values were calculated beforehand in the DFT code, with the same PAW files. A threshold shift is the vacuum step of a blank, which is the same stack with a layer of HfO₂, less this stack's.", "check_against_measurements": "This method missed its check: for six elements, differences between mean shifts were 0.32 V off, where 0.25 was allowed and predicting no change gives 0.44. That supports a large change's direction, and not its size. The other quantities are unchecked. Measured with Al alone, in other stacks: +40 mV for each 10¹⁴/cm² (Suarez-Segovia et al., IEEE Electron Device Letters), and +0.12 V for 0.56 nm of its oxide (Zheng et al., IEEE Transactions on Electron Devices, 2022). No measured shift was compared for Po.", "limits": "There is no silicon channel, gate metal or fixed charge, and the layer was put at the interface by hand. The potentials have no explicit long-range electrostatics. PET-MAD's energies favour large dipoles more than r²SCAN's do, so it probably exaggerates differences between layers. The slab's free faces can set its gap. The melt's height is fixed by an assumed volume for each oxide, which the added thickness mostly repeats.", "note": "This is one small glass. Its step scatters from glass to glass by 0.6 to 1.2 V, depending on the layer, so only the mean of many is a prediction. A state's shares are as the DFT code divides it among the atoms, and another division would give other shares.", "zero_of_the_shifts": "The blank only adds HfO₂ to HfO₂, which should shift nothing, yet its vacuum step lies 0.26 ± 0.05 V from that of the stack with no layer, for an unknown cause. So the zero of these shifts is unsure by about that much, and those from the blank were mostly more negative than the measured ones.", "threshold_shift_of_all_cells_V": {"mean": -0.368, "standard_error": 0.079, "cells": 126, "mean_from_the_stack_with_no_layer": -0.106}, "r2SCAN": {"vacuum_step_hafnia_less_silica_eV": -1.994, "slab_gap_eV": 2.735, "highest_filled_state_shares": {"O": 0.95, "Si": 0.01, "Hf": 0.0, "Al": 0.05, "Po": 0.0}, "lowest_empty_state_shares": {"O": 0.42, "Si": 0.02, "Hf": 0.05, "Al": 0.0, "Po": 0.51}, "threshold_shift_V": 0.172, "largest_force_left_eV_per_angstrom": 0.094, "dopants": {"Al": {"effective_coordination_number": 4.01, "oxygen_bond_angstrom": 1.779, "share_of_its_oxygens_on_Si": 0.47, "share_of_its_oxygens_on_Hf": 0.32}, "Po": {"effective_coordination_number": 3.49, "oxygen_bond_angstrom": 2.102, "share_of_its_oxygens_on_Si": 0.25, "share_of_its_oxygens_on_Hf": 0.62}}, "Si_O_Si_bridges": 41, "oxygens_on_one_Si": 14, "O_O_bonds": 0}, "structure_from_the_learned_potentials": {"cell_angstrom": [10.5, 10.5, 29.0], "elements": "O O Si O O O O O O Si Si Si Si O O Si O Si O O O Si Si O O Si O O Si O O O O Si O Si Si O O Si O O O O O O O O Si O O O Si O O O O Si Si Si Si O Si Si O O O O O Si O O Hf O O Hf O Hf Hf O O O Hf Hf O O Hf O Hf O Hf O O O Hf O Hf O O O O O Hf O O O O O O O O O O O O O O O O Hf O O Hf Hf O O O Hf O O Hf Hf O O O Hf O O Hf Hf O Hf Hf Hf Al O Al O Al Po Po O O O O O O O O Al O Al O O Al", "tags": "110010010100100011101110111010101001111001101001011001010110000100111010212121212121211122222212111112212222111211112111111211222211222212212122111111111111111111111", "positions_angstrom": [[2.165, 2.421, 12.73], [4.277, 8.715, 10.019], [0.344, 5.976, 6.35], [9.718, 9.804, 5.538], [2.172, 0.275, 14.083], [4.152, 6.838, 8.037], [7.251, 0.693, 5.423], [8.211, 3.798, 11.141], [0.529, 8.757, 7.657], [8.513, 9.978, 10.699], [0.458, 9.596, 9.029], [3.5, 6.407, 6.61], [4.78, 5.006, 11.792], [6.832, 5.11, 6.9], [0.654, 3.058, 8.081], [5.507, 4.121, 6.768], [7.086, 10.123, 9.904], [8.649, 7.56, 12.645], [7.839, 5.623, 9.243], [6.113, 8.684, 8.042], [2.882, 2.331, 9.19], [4.273, 3.136, 9.585], [7.709, 5.269, 10.813], [4.323, 5.068, 6.153], [10.195, 7.241, 13.245], [2.944, 9.19, 10.833], [5.127, 3.738, 12.76], [5.189, 3.599, 8.276], [1.241, 2.094, 9.214], [5.562, 2.706, 5.896], [6.17, 5.606, 11.231], [8.28, 10.356, 7.626], [9.02, 0.934, 11.02], [6.818, 10.139, 8.309], [4.544, 0.043, 5.506], [2.921, 0.985, 12.829], [6.804, 1.918, 18.945], [4.966, 8.334, 13.804], [9.596, 9.208, 9.777], [5.759, 1.071, 6.06], [3.595, 9.379, 7.657], [4.012, 6.065, 12.734], [5.162, 2.204, 10.614], [9.48, 6.137, 7.279], [0.693, 4.598, 12.535], [8.721, 3.647, 7.63], [3.735, 7.748, 5.648], [1.668, 9.007, 9.903], [0.486, 8.895, 6.023], [0.672, 2.578, 10.662], [8.635, 6.358, 11.574], [1.92, 6.02, 6.827], [4.563, 8.34, 8.461], [6.97, 1.842, 12.66], [1.916, 9.595, 5.578], [3.919, 4.459, 10.504], [0.292, 7.362, 5.453], [3.685, 7.559, 13.28], [5.49, 2.222, 12.236], [8.717, 0.44, 6.154], [3.476, 9.358, 6.028], [0.119, 4.393, 5.871], [10.071, 3.192, 6.865], [0.752, 3.033, 12.23], [9.642, 1.796, 6.153], [0.574, 0.648, 8.653], [2.816, 8.258, 12.125], [2.863, 0.211, 11.4], [4.494, 1.252, 13.088], [8.234, 5.179, 7.767], [8.401, 9.026, 12.025], [5.866, 0.78, 7.656], [6.653, 5.938, 22.051], [9.031, 4.462, 14.45], [4.904, 7.052, 21.76], [3.437, 1.358, 18.18], [6.652, 4.565, 23.523], [6.928, 6.781, 17.858], [1.406, 3.275, 23.151], [8.751, 0.101, 17.915], [3.155, 4.566, 23.522], [6.826, 0.542, 19.815], [8.405, 8.525, 23.147], [10.294, 6.763, 18.202], [1.407, 9.78, 21.564], [4.826, 6.874, 18.514], [8.431, 4.301, 19.503], [0.919, 5.054, 17.778], [3.153, 5.938, 22.048], [3.154, 9.815, 23.523], [10.154, 0.692, 22.047], [10.154, 4.568, 23.524], [3.155, 2.125, 23.577], [6.655, 7.374, 23.576], [1.586, 9.427, 19.395], [1.406, 4.529, 21.567], [8.985, 9.811, 16.086], [10.13, 5.728, 19.934], [6.015, 7.319, 16.187], [3.168, 5.356, 16.395], [6.827, 8.337, 19.285], [8.403, 4.53, 21.568], [8.405, 3.274, 23.15], [0.612, 6.024, 15.22], [10.154, 2.126, 23.575], [3.154, 7.374, 23.573], [4.904, 1.803, 21.76], [10.154, 7.377, 23.575], [1.487, 0.139, 17.592], [8.578, 5.53, 17.893], [0.117, 9.032, 15.364], [8.403, 9.779, 21.563], [10.2, 3.194, 19.683], [10.256, 0.397, 19.91], [7.32, 9.652, 15.207], [1.626, 7.724, 17.756], [8.404, 7.054, 21.759], [3.077, 5.484, 19.952], [6.767, 5.725, 19.869], [10.183, 1.628, 18.349], [3.034, 8.273, 20.01], [3.665, 3.188, 19.098], [1.586, 1.211, 15.714], [6.654, 0.689, 22.05], [6.471, 3.218, 19.85], [2.924, 0.499, 19.962], [10.154, 9.818, 23.516], [1.406, 8.525, 23.147], [4.904, 9.776, 21.566], [1.406, 1.806, 21.76], [8.538, 9.401, 19.451], [4.904, 4.745, 19.426], [4.905, 4.527, 21.565], [6.655, 2.124, 23.576], [6.655, 9.816, 23.522], [4.905, 8.522, 23.149], [9.932, 2.359, 13.087], [8.404, 1.805, 21.759], [3.154, 0.689, 22.051], [1.602, 4.096, 19.429], [1.404, 7.054, 21.758], [4.817, 8.886, 19.6], [10.153, 5.94, 22.051], [4.905, 3.274, 23.149], [0.821, 7.689, 14.575], [5.995, 4.643, 17.497], [1.479, 4.766, 16.11], [10.279, 8.359, 19.534], [6.453, 8.218, 14.692], [3.528, 7.316, 16.77], [5.913, 3.156, 16.035], [0.912, 3.21, 15.437], [7.653, 7.298, 13.85], [8.701, 8.049, 17.48], [9.939, 1.289, 15.944], [5.696, 1.807, 17.713], [4.318, 9.911, 18.052], [1.53, 2.473, 18.135], [2.586, 7.581, 14.522], [9.5, 2.867, 14.911], [3.379, 1.819, 16.229], [8.476, 2.278, 11.924], [7.746, 2.574, 15.696], [8.242, 2.498, 18.386], [10.212, 5.428, 13.702]]}, "structure_after_r2SCAN": {"cell_angstrom": [10.5, 10.5, 29.0], "elements": "O O Si O O O O O O Si Si Si Si O O Si O Si O O O Si Si O O Si O O Si O O O O Si O Si Si O O Si O O O O O O O O Si O O O Si O O O O Si Si Si Si O Si Si O O O O O Si O O Hf O O Hf O Hf Hf O O O Hf Hf O O Hf O Hf O Hf O O O Hf O Hf O O O O O Hf O O O O O O O O O O O O O O O O Hf O O Hf Hf O O O Hf O O Hf Hf O O O Hf O O Hf Hf O Hf Hf Hf Al O Al O Al Po Po O O O O O O O O Al O Al O O Al", "tags": "110010010100100011101110111010101001111001101001011001010110000100111010212121212121211122222212111112212222111211112111111211222211222212212122111111111111111111111", "positions_angstrom": [[2.223, 2.346, 12.749], [4.297, 8.686, 10.023], [0.344, 5.976, 6.35], [9.718, 9.804, 5.538], [2.299, 0.142, 14.007], [4.152, 6.838, 8.037], [7.251, 0.693, 5.423], [8.278, 3.775, 11.088], [0.529, 8.757, 7.657], [8.531, 9.955, 10.673], [0.458, 9.596, 9.029], [3.5, 6.407, 6.61], [4.827, 4.944, 11.78], [6.832, 5.11, 6.9], [0.654, 3.058, 8.081], [5.507, 4.121, 6.768], [7.096, 10.123, 9.907], [8.75, 7.536, 12.583], [7.831, 5.625, 9.237], [6.113, 8.684, 8.042], [2.911, 2.302, 9.147], [4.289, 3.106, 9.558], [7.749, 5.243, 10.794], [4.323, 5.068, 6.153], [10.316, 7.229, 13.13], [2.954, 9.156, 10.803], [5.182, 3.674, 12.748], [5.189, 3.599, 8.276], [1.271, 2.079, 9.176], [5.562, 2.706, 5.896], [6.221, 5.557, 11.258], [8.28, 10.356, 7.626], [9.086, 0.894, 10.988], [6.818, 10.139, 8.309], [4.544, 0.043, 5.506], [3.009, 0.921, 12.78], [6.967, 1.877, 18.709], [5.084, 8.308, 13.612], [9.597, 9.168, 9.756], [5.759, 1.071, 6.06], [3.595, 9.379, 7.657], [4.051, 6.004, 12.718], [5.196, 2.17, 10.567], [9.48, 6.137, 7.279], [0.822, 4.568, 12.489], [8.721, 3.647, 7.63], [3.735, 7.748, 5.648], [1.662, 9.0, 9.904], [0.486, 8.895, 6.023], [0.748, 2.55, 10.644], [8.702, 6.317, 11.54], [1.92, 6.02, 6.827], [4.563, 8.34, 8.461], [7.04, 1.815, 12.58], [1.916, 9.595, 5.578], [3.944, 4.408, 10.513], [0.292, 7.362, 5.453], [3.772, 7.529, 13.185], [5.552, 2.171, 12.172], [8.717, 0.44, 6.154], [3.476, 9.358, 6.028], [0.119, 4.393, 5.871], [10.071, 3.192, 6.865], [0.842, 3.002, 12.196], [9.642, 1.796, 6.153], [0.574, 0.648, 8.653], [2.815, 8.196, 12.08], [2.92, 0.18, 11.349], [4.577, 1.192, 13.034], [8.234, 5.179, 7.767], [8.43, 9.0, 12.0], [5.866, 0.78, 7.656], [6.824, 5.88, 21.815], [9.137, 4.484, 14.37], [5.075, 6.993, 21.524], [3.622, 1.299, 17.953], [6.822, 4.507, 23.287], [7.075, 6.737, 17.634], [1.576, 3.216, 22.915], [8.888, 0.062, 17.719], [3.326, 4.507, 23.286], [6.995, 0.511, 19.593], [8.575, 8.466, 22.911], [10.441, 6.719, 17.962], [1.577, 9.722, 21.328], [4.993, 6.819, 18.34], [8.602, 4.266, 19.27], [1.105, 5.016, 17.601], [3.323, 5.88, 21.812], [3.324, 9.757, 23.287], [10.325, 0.633, 21.811], [10.324, 4.51, 23.288], [3.325, 2.066, 23.341], [6.825, 7.316, 23.34], [1.741, 9.365, 19.16], [1.576, 4.471, 21.331], [9.064, 9.79, 15.888], [10.257, 5.692, 19.697], [6.082, 7.309, 16.014], [3.326, 5.302, 16.175], [6.992, 8.286, 19.075], [8.573, 4.471, 21.332], [8.575, 3.216, 22.914], [0.74, 6.036, 15.112], [10.325, 2.068, 23.339], [3.324, 7.316, 23.337], [5.075, 1.745, 21.524], [10.325, 7.319, 23.339], [1.652, 0.082, 17.372], [8.734, 5.484, 17.65], [0.218, 9.039, 15.191], [8.573, 9.721, 21.327], [10.371, 3.153, 19.452], [10.421, 0.335, 19.687], [7.366, 9.666, 15.066], [1.776, 7.7, 17.536], [8.574, 6.996, 21.523], [3.243, 5.425, 19.716], [6.943, 5.67, 19.632], [10.331, 1.583, 18.143], [3.182, 8.215, 19.792], [3.832, 3.13, 18.873], [1.694, 1.192, 15.565], [6.824, 0.63, 21.814], [6.63, 3.178, 19.606], [3.085, 0.446, 19.725], [10.324, 9.759, 23.28], [1.576, 8.466, 22.911], [5.074, 9.718, 21.33], [1.576, 1.748, 21.524], [8.692, 9.343, 19.231], [5.072, 4.695, 19.189], [5.076, 4.469, 21.329], [6.825, 2.066, 23.34], [6.825, 9.757, 23.286], [5.075, 8.464, 22.913], [10.001, 2.349, 13.015], [8.574, 1.747, 21.523], [3.324, 0.63, 21.815], [1.791, 4.02, 19.209], [1.574, 6.996, 21.522], [4.972, 8.802, 19.383], [10.324, 5.882, 21.815], [5.076, 3.215, 22.913], [0.952, 7.695, 14.447], [6.112, 4.61, 17.238], [1.633, 4.736, 15.931], [10.433, 8.302, 19.294], [6.545, 8.213, 14.543], [3.668, 7.251, 16.609], [6.003, 3.108, 15.812], [1.005, 3.206, 15.301], [7.802, 7.265, 13.827], [8.828, 8.016, 17.248], [10.049, 1.274, 15.794], [5.854, 1.759, 17.485], [4.474, 9.824, 17.835], [1.696, 2.408, 17.909], [2.729, 7.584, 14.476], [9.582, 2.874, 14.81], [3.518, 1.798, 16.011], [8.548, 2.259, 11.856], [7.824, 2.544, 15.478], [8.403, 2.462, 18.156], [10.318, 5.427, 13.615]]}, "run_times": ["melt and quench of 2 cells with the learned potential PET-MAD, 64 runs (165 atoms): 3,810 to 7,407 s each on 4 vCPUs (AMD EPYC).", "r²SCAN relaxation, 127 runs (165 atoms): 298 to 1,766 s each on 16 vCPUs (AMD EPYC, Intel Xeon).", "HSE06 single point, 4 runs (165 atoms): 636 to 881 s each on 16 vCPUs (AMD EPYC, Intel Xeon)."]}